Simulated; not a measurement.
{"step": "CH2CH(CH2)O* → CH2CHCH2* + O*", "face": "Rh(211)", "about": "Part of a network of reactions for the thermal atomic layer deposition of Rh on itself. The slab was cut from the crystal at rev-vdW-DF2's lattice (a = 3.811 Å), and is 8.4 Å thick, with its lowest 50% of atoms held. It has (111) terraces three atoms wide, between (100) steps. In rev-vdW-DF2's tests of this slab with Cl, CO and an adatom, a finer k-mesh than the energies' moved an energy of adsorption by up to 0.02 eV (1.3%), a wider cell (where the site was the same) by 0.006 eV (0.4%), and more held layers by 0.03 eV (1.7%), where the percentages are of those energies' mean size. The clean slab has no moment in rev-vdW-DF2, but r²SCAN+rVV10 has a magnetic state that is 2 meV an atom lower, which isn't used.", "method": "Plane-wave PAW DFT in our DFT code. rev-vdW-DF2 made the structures and vibrations, from starts that learned potentials proposed, and r²SCAN+rVV10, optB88-vdW and RPBE are single points on those structures. optB88-vdW is close kin to rev-vdW-DF2, so their agreement shows little, and RPBE has no dispersion, so it binds large fragments too weakly. A star marks what is adsorbed. Each fragment is alone in its cell on a clean face, where a film that grows is crowded and rough. Energies are electronic, with no zero-point energy unless they say so. The slab is Rh72, with its lowest 36 atoms held, in a cell of 1.07 nm² by 25 Å, with a dipole correction. Its k-mesh is 2×2 shifted for structures and 3×3 for energies, which are extrapolated from a Gaussian smearing of 0.2 eV. Each energy had a search for lower electronic states. rev-vdW-DF2's also tested for a magnet, and the other methods have spin only where it found one. Wavenumbers are with the slab held still, so by the reduced mass the stretch of a bond to one of its atoms is too low, by up to about half where that atom is much the lighter. Reactants and products are each at their lowest found, and apart, from runs that aren't among those timed here. Atoms count as bonded within 1.22 times the sum of their covalent radii plus 0.1 Å, and hollows of different stacking aren't told apart.", "search": "The learned potential PET-MAD began 18 scans and 40 guesses with the bonds half made, and refined the lowest, which it also tried at 24 other places. Another learned potential climbed from 32 copies of the lowest tops. DFT tried 3 of the lowest paths, and a lower one may exist. Moves between sites and conformers are taken to be faster than the step. One calculator jumped between all these structures, which is the likely cause of any warning on its trajectory's energy.", "known_errors": ["Against 15 barriers of small molecules on Ru, Rh, Ir and NiAl, derived from measurements (three are those of functionals that match molecular beams, one of them RPBE), the mean absolute error was 0.41 eV (46% of the mean size) in rev-vdW-DF2, 0.50 (55%) in r²SCAN+rVV10, 0.35 (39%) in optB88-vdW and 0.16 (18%) in RPBE. On average rev-vdW-DF2 put the 7 from the gas 0.56 eV (77%) too low, the 5 splittings on the surface 0.29 eV (31%) too low and the 3 recombinations 0.28 eV (22%) too high. In rev-vdW-DF2, 29 differences between them of over 0.2 eV (0.87 on average) were 58% off, and 86% had the right sign. So rev-vdW-DF2 missed our pass mark (0.2 eV and 25%, with differences under 50% off and 85% right in sign). RPBE met it. Trends between faces are barely tested. No measured case had a halogen, a precursor or a large ligand, or was on Mo or a silicide.", "A random 162 steps were searched again on PET-MAD alone, about three times as hard and from another seed. In rev-vdW-DF2 its top was over 0.1 eV lower (about 14% of a typical barrier) in 24, and that much higher in 11. Only 10 of the lower ones were converged saddles that lead to the products, and those were at most 0.5 eV lower.", "As a test of the program alone, VASP made r²SCAN+rVV10 single points on the same structures for 1099 steps of smaller fragments without spin. Its barriers differed from our DFT code's by a mean 0.004 eV (0.6% of their mean size), and by at most 0.03."], "outcome": "The top is a saddle that was converged on DFT's forces, with a negative curvature along its mode. DFT relaxations from its two sides gave the structures before and after it. Those could stop at 0.05 eV/Å, so either may be a shelf and no true minimum.", "top_above_the_reactants_eV": {"rev-vdW-DF2": 0.31, "r²SCAN+rVV10": 0.29, "optB88-vdW": 0.31, "RPBE": 0.51, "range": "0.22 eV, 62% of their mean size (0.02 eV without RPBE)"}, "reaction_energy_eV": {"rev-vdW-DF2": -1.4, "r²SCAN+rVV10": -1.42, "optB88-vdW": -1.43, "RPBE": -1.63, "range": "0.23 eV, 16% of their mean size (0.03 eV without RPBE)", "signs": "agree"}, "rates": {"about": "By transition-state theory, at kT/h over the highest in free energy of the top and the two sides, with no tunnelling, diffusion or count of equivalent paths. Where two fragments meet, a constant is per site, and is to be multiplied by both coverages. The adsorbate's atoms vibrate harmonically on a rigid slab, with imaginary modes and those under 50 cm⁻¹ raised to that, which understates the entropy of what is loosely bound.", "°C": [200, 300, 400], "forward": {"rev-vdW-DF2_zero_point_change_to_the_top_eV": -0.05, "rev-vdW-DF2_prefactor_over_the_top_at_300_°C_per_s": "7.9e+12", "log10_rate_constant_per_s": {"rev-vdW-DF2": [10.0, 10.6, 11.0], "r²SCAN+rVV10": [10.3, 10.8, 11.1], "optB88-vdW": [10.0, 10.6, 11.0], "RPBE": [7.9, 8.8, 9.5], "range": [2.4, 2.0, 1.6], "range_without_RPBE": [0.3, 0.2, 0.1]}}, "backward": {"rev-vdW-DF2_zero_point_change_to_the_top_eV": -0.02, "rev-vdW-DF2_prefactor_over_the_top_at_300_°C_per_s": "4.4e+11", "log10_rate_constant_per_s": {"rev-vdW-DF2": [-6.4, -3.3, -1.0], "r²SCAN+rVV10": [-6.3, -3.2, -1.0], "optB88-vdW": [-6.7, -3.5, -1.2], "RPBE": [-11.0, -7.0, -4.3], "range": [4.7, 3.8, 3.3], "range_without_RPBE": [0.4, 0.3, 0.2]}}}, "in_rev-vdW-DF2": {"apart": {"CH2CH(CH2)O*": "C to 1 Rh (×2); O to 2 Rh", "CH2CHCH2*": "C to 1 Rh (×2); C to 2 Rh", "O*": "O to 2 Rh"}, "along_the_path": {"before": {"eV_against_the_top_on_the_structures_mesh": -0.22, "parting_C4–O9_Å": 1.48, "bonded": "C to 1 Rh (×2); O to 3 Rh"}, "top": {"eV_against_the_top_on_the_structures_mesh": 0.0, "parting_C4–O9_Å": 1.84, "bonded": "C to 1 Rh (×2); O to 3 Rh"}, "after": {"eV_against_the_top_on_the_structures_mesh": -1.16, "parting_C4–O9_Å": 3.02, "bonded": "C to 1 Rh (×2); C to 2 Rh; O to 3 Rh"}}, "at_the_top": {"bonds_to_the_slab_Å": {"C1–Rh(s)": [2.1], "C6–Rh(s)": [2.1], "O9–Rh(s)": [2.04, 2.07, 2.07]}, "own_bonds_Å": {"C1–H2": 1.1, "C1–H3": 1.1, "C1–C4": 1.46, "C4–H5": 1.1, "C4–C6": 1.46, "C6–H7": 1.1, "C6–H8": 1.1}, "bader_charge_e": -0.71, "bader_charges_e": {"C1": -0.13, "H2": 0.04, "H3": 0.03, "C4": 0.15, "H5": 0.05, "C6": -0.13, "H7": 0.03, "H8": 0.04, "O9": -0.79}, "work_function_eV": {"clean": 5.15, "with_it": 4.65}, "d_band_centre_of_the_bonded_atoms_when_clean_eV": -1.76, "largest_move_of_a_slab_atom_Å": 0.08, "wavenumbers_cm-1": "391i 112 181 212 346 371 402 420 440 567 569 657 899 910 935 992 1088 1089 1155 1321 1374 1399 2919 2928 2973 3023 3026", "structure_Å": "C1 0.00 0.00 1.82; H2 -0.61 -0.64 2.48; H3 1.07 -0.12 2.00; C4 -0.48 1.38 1.80; H5 0.15 2.15 2.27; C6 -1.93 1.58 1.82; H7 -2.26 2.61 2.00; H8 -2.44 0.85 2.48; O9 0.06 2.04 0.16; Rh(s) -0.59 -0.93 0.03; Rh(s) -2.72 0.81 0.03; Rh(s) 0.88 0.85 -1.32; Rh(s) -1.28 2.61 -1.32; Rh(s) 1.24 3.49 -0.67"}}, "run_times": ["a search for a fragment's poses with the learned potential PET-MAD (81 atoms): 417 s on 16 vCPUs (AMD EPYC).", "a search for a step's saddles with the learned potential PET-MAD (81 atoms): 1,158 s on 16 vCPUs (AMD EPYC).", "rev-vdW-DF2 search for a saddle and its ends in our DFT code, with the learned potential PET-MAD choosing the steps (81 atoms): 1,558 s on 16 vCPUs (Intel Xeon).", "rev-vdW-DF2 relaxation of a slab in our DFT code (72 atoms): 34 s on 16 vCPUs (AMD EPYC).", "rev-vdW-DF2 single point on a slab in our DFT code, with a search for lower electronic states, 3 runs (72 to 81 atoms): 25 to 363 s each on 16 vCPUs (AMD EPYC).", "r²SCAN+rVV10 single point on a slab in our DFT code, with a search for lower electronic states, 2 runs (72 to 81 atoms): 122 to 161 s each on 16 vCPUs (AMD EPYC).", "optB88-vdW single point on a slab in our DFT code, with a search for lower electronic states, 2 runs (72 to 81 atoms): 38 to 183 s each on 16 vCPUs (AMD EPYC, Intel Xeon).", "RPBE single point on a slab in our DFT code, with a search for lower electronic states, 2 runs (72 to 81 atoms): 29 to 61 s each on 16 vCPUs (AMD EPYC).", "searches for saddles and their ends with a learned potential, and not DFT (81 atoms): 13 s on one shared H100.", "rev-vdW-DF2 force constants of an adsorbate by finite differences in our DFT code, 2 runs (81 atoms): 905 to 1,936 s each on 16 vCPUs (AMD EPYC, Intel Xeon)."]}